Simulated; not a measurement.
{"formula": "ZrSeS", "space_group": "Pmn2_1", "property": "relaxed structure and formation energy", "method": {"name": "r²SCAN+rVV10", "program": "dft", "known_error": "On layered crystals in our tests, it missed measured formation enthalpies by 0.08 eV per atom and volumes by 1.9% on average. Its competing phases and elements may have used any of our builds. Put on one zero, their energies agreed within 0.13 meV per atom in nine of ten, but about one magnetic run in fifty ended in another state."}, "notes": ["The hull is built from a list of measured and predicted phases of these elements, in the same method. Most of those were relaxed by a learned potential and then loosely by DFT, which in a few left the potential's cell as it was.", "In our tests the cohesive energies of 22 transition metals missed by 0.4 eV per atom on average, and a compound carries its elements' errors in proportion.", "A label such as Zr1 counts that element's sites, in the structure's order.", "The formation energy is relative to ω-Zr (lower in r²SCAN+rVV10 than its usual form), trigonal Se and orthorhombic S₈."], "caution": "Some of these results are doubtful; see the notes after them.", "structure": {"cell": {"a": 3.734, "b": 6.461, "c": 12.263}, "sites": [["Zr", "2a", 0, 0.0667, 0], ["Zr", "2a", 0, 0.4242, 0.4977], ["Se", "2a", 0, 0.4033, 0.1284], ["Se", "2a", 0, 0.7612, 0.3689], ["S", "2a", 0, 0.0937, 0.6144], ["S", "2a", 0, 0.7366, 0.8833]], "relaxed_in": "r²SCAN+rVV10", "before_relaxation": {"source": "a calculated one from the Open Quantum Materials Database", "space_group": "Pmn2_1", "cell": {"a": 3.743, "b": 6.474, "c": 13.119}, "sites": [["Zr", "2a", 0, 0.025, 0], ["Zr", "2a", 0, 0.467, 0.495], ["Se", "2a", 0, 0.3623, 0.1209], ["Se", "2a", 0, 0.8043, 0.3741], ["S", "2a", 0, 0.1366, 0.6069], ["S", "2a", 0, 0.6947, 0.8881]]}}, "values": {"formation_energy_eV_per_atom": -1.678, "energy_above_hull_meV_per_atom": 5, "cohesive_energy_eV_per_atom": 5.6, "band_gap_eV": 0.98, "gap_is_direct": false, "least_direct_gap_eV": 1.05, "density_g_per_cm3": 4.54, "volume_Å3_per_atom": 24.66, "magnetic_order": "none", "dimensions_of_bonding": 2, "is_polar": true, "nearest_neighbours_Å": {"Zr–S": 2.55, "Zr–Se": 2.69}, "neighbours": {"Zr1": "3 S (2 at 2.55 and 1 at 2.57 Å) and 3 Se (1 at 2.69 and 2 at 2.70 Å) [ZrS₃Se₃ octahedron, angles 87 to 94°]", "Zr2": "3 S (2 at 2.56 and 1 at 2.57 Å) and 3 Se (1 at 2.69 and 2 at 2.70 Å) [ZrS₃Se₃ octahedron, angles 87 to 94°]", "Se1": "3 Zr (1 at 2.69 and 2 at 2.70 Å)", "Se2": "3 Zr (1 at 2.69 and 2 at 2.70 Å)", "S1": "3 Zr (2 at 2.55 and 1 at 2.57 Å)", "S2": "3 Zr (2 at 2.56 and 1 at 2.57 Å)"}, "shortest_distances_of_other_pairs_Å": {"Zr–Zr": 3.68}, "lowest_mixture_of_other_formulas": [{"formula": "ZrS2", "space_group": "P-3m1", "share_of_atoms": 0.5, "formation_energy_eV_per_atom": -1.796, "structure_is_from": "the Materials Project"}, {"formula": "ZrSe2", "space_group": "P-3m1", "share_of_atoms": 0.5, "formation_energy_eV_per_atom": -1.57, "structure_is_from": "the Materials Project"}], "energy_above_that_mixture_meV_per_atom": 5}, "measured": ["Measured on ZrSSe (P-3m1): band gap 1.46 eV (single crystal, n-type, approximate).", "Measured on ZrSSe (alloy, P-3m1): band gap 1.32 eV (optical absorption)."], "notes_on_the_results": {"notes": ["DFT reaches this structure both by itself and after a learned potential has taken the relaxation's first steps. No distortion of lower symmetry was looked for, except any that an order of spins or orbitals brings, so the crystal may be unstable against one.", "Through its 3 Se and 3 S, each Zr shares edges with 6 Zr.", "The strongest bonds, judged by their lengths, form layers, and the shortest contact between those is Se–Se at 3.75 Å.", "Another structure of this formula, one from the Materials Project in space group P3m1, lies 5 meV per atom below the crystal, which counts as a tie, and its volume is about 2% smaller.", "No moments survive from a start with parallel spins.", "The band gap is indirect, from Γ to a point near k = (0.47, 0.5, 0). The least direct gap lies at Γ. Here k is in the reciprocal axes of the conventional cell.", "At its size, the gap in r²SCAN+rVV10 is typically 20 to 40% too narrow, by our tests, and can be under half the real one."]}, "run_times": {"relaxation_and_ground_state": ["The learned potential PET-MAD, first guess at the structure, which DFT may not use (12 atoms): 16 s on 4 vCPUs (AMD EPYC).", "r²SCAN+rVV10 single point, 2 runs (12 atoms, 30 k-points, spin-polarised): 27 to 28 s each on 4 vCPUs (Intel Xeon).", "r²SCAN+rVV10 relaxation, 3 runs (12 atoms, 30 k-points): from 20 s (4 steps) to 52 s (8 steps) on 4 vCPUs, summing to 1.9 min.", "r²SCAN+rVV10 relaxation (12 atoms, 150 k-points, 2 steps): 11 s on 16 vCPUs (AMD EPYC).", "r²SCAN+rVV10 single point with band energies (12 atoms, 80 k-points, bands at 98 k-points): 14 s on 16 vCPUs (AMD EPYC).", "r²SCAN+rVV10 single point with band energies, 2 runs (12 atoms, 80 k-points): 22 s (bands at 7 k-points) and 24 s (bands at 9 k-points) on 4 vCPUs (AMD EPYC).", "Together these used 22 vCPU-minutes."]}}